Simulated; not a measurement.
{"formula": "Y(NH3)(BH4)3", "space_group": "Cmc2_1", "property": "Bader charges", "method": {"name": "r²SCAN+rVV10, with Bader's analysis of the density", "program": "our DFT code", "known_error": "In our tests on over 100 crystals, our DFT code's and VASP's mean charges of an element differed by 0.01 e in the median, and by about 0.3 e at most, in perchlorates, where our DFT code's match a calculation with all the electrons."}, "notes": ["Sites are numbered by element in the order of the structure's list, and are given only where an element's atoms differ by 0.05 e or more.", "A Bader charge is not an oxidation state: in a salt it's usually smaller, and in an alloy it also counts how the atoms share the space.", "Our own script averages the atoms' charges, and gives any maximum of the density on a bond between two like atoms of a non-metal or metalloid to those atoms.", "The remaining notes are on the crystal's structure and ground state.", "The gap in r²SCAN+rVV10 is typically 20 to 30% too narrow, by our tests."], "values": {"mean_charges_e": {"N": -1.22, "H": -0.42, "Y": 2.16, "B": 1.78}, "charges_of_unlike_sites_e": {"H1": -0.63, "H2": 0.44, "H3": -0.61, "H4": 0.42, "H5": -0.63, "H6": -0.64, "H7": -0.63, "H8": -0.64, "H9": -0.62}, "mean_basin_volumes_Å3": {"N": 17.0, "H": 8.6, "Y": 13.2, "B": 3.7}}, "structure": {"cell": {"a": 7.768, "b": 7.661, "c": 11.564}, "sites": [["N", "4a", 0, 0.2343, -0.0099], ["H", "4a", 0, 0.0854, 0.3421], ["H", "4a", 0, 0.1031, 0.9744], ["H", "4a", 0, 0.1653, 0.5079], ["H", "8b", 0.1052, 0.283, 0.9486], ["H", "8b", 0.1272, 0.2993, 0.3842], ["H", "8b", 0.1276, 0.0266, 0.1714], ["H", "8b", 0.1488, 0.4858, 0.5927], ["H", "8b", 0.1642, 0.4769, 0.7688], ["H", "8b", 0.2065, 0.2673, 0.674], ["Y", "4a", 0, 0.2939, 0.1988], ["B", "4a", 0, 0.21, 0.4087], ["B", "8b", 0.2231, 0.4259, 0.6766]], "relaxed_in": "r²SCAN+rVV10", "starting_structure": "a calculated one from the Materials Project"}, "ground_state": {"method": "r²SCAN+rVV10", "program": "our DFT code", "energy_above_hull_meV_per_atom": 8, "magnetic_order": "none"}, "run_times": {"this_property": ["Our DFT code, r²SCAN+rVV10 single point with Bader charges (40 atoms, 144 k-points): 17 s on 16 vCPUs (AMD EPYC)."]}}